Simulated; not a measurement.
{"formula": "Ca2B2O5", "space_group": "P2_1/c", "property": "Bader charges", "method": {"name": "r²SCAN, with Bader's analysis of the density", "program": "our DFT code", "known_error": "In our tests on over 100 crystals, our DFT code's and VASP's mean charges of an element differed by 0.01 e in the median, and by about 0.3 e at most, in perchlorates, where our DFT code's match a calculation with all the electrons."}, "notes": ["Sites are numbered by element in the order of the structure's list, and are given only where an element's atoms differ by 0.05 e or more.", "A Bader charge is not an oxidation state: in a salt it's usually smaller, and in an alloy it also counts how the atoms share the space.", "Our own script averages the atoms' charges, and gives any maximum of the density on a bond between two like atoms of a non-metal or metalloid to those atoms.", "The remaining notes are on the crystal's structure and ground state.", "The gap in r²SCAN is typically 20 to 30% too narrow, by our tests."], "values": {"mean_charges_e": {"Ca": 1.63, "B": 2.41, "O": -1.62}, "charges_of_unlike_sites_e": {"O1": -1.61, "O2": -1.6, "O3": -1.6, "O4": -1.61, "O5": -1.66}, "mean_basin_volumes_Å3": {"Ca": 12.0, "B": 1.6, "O": 16.2}}, "structure": {"cell": {"a": 3.543, "b": 6.344, "c": 19.254, "beta": 92.43}, "sites": [["Ca", "4e", 0.2136, 0.0535, 0.2893], ["Ca", "4e", 0.2517, 0.1905, 0.562], ["B", "4e", 0.3231, 0.7496, 0.0824], ["B", "4e", 0.3368, 0.5362, 0.3436], ["O", "4e", 0.2123, 0.7369, 0.3521], ["O", "4e", 0.259, 0.6919, 0.0152], ["O", "4e", 0.2659, 0.6117, 0.1349], ["O", "4e", 0.2982, 0.0733, 0.7831], ["O", "4e", 0.4684, 0.5464, 0.5962]], "relaxed_in": "r²SCAN", "starting_structure": "a measured one from the Crystallography Open Database"}, "ground_state": {"method": "r²SCAN", "program": "our DFT code", "energy_above_hull_meV_per_atom": 0, "magnetic_order": "none"}, "run_times": {"this_property": ["Our DFT code, r²SCAN single point with Bader charges (36 atoms, 90 k-points): 20 s on 16 vCPUs (AMD EPYC)."]}}